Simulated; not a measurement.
{"formula": "CaAg2InF8", "space_group": "P2/m", "property": "plasma frequency and Fermi velocity", "method": {"name": "r²SCAN", "program": "The DFT code and BoltzTraP2 26.3.1", "known_error": "In our tests on 28 metals, its plasma frequencies missed the measured ones by 13% in the median and were mostly too high, most of all in the magnets Fe and FeSn, at 1.7 and 2.6 times the measured."}, "notes": ["BoltzTraP2 interpolated the bands from 1684 irreducible k-points. The sums over the Fermi surface are at 300 K, without spin–orbit coupling. The plasma frequency is Drude's, unscreened. All electrons are taken to have one mean free path λ, which isn't calculated. Correlations that make electrons heavier are left out.", "These are the figures of the magnetic order that is given, and can change much with that order.", "The remaining notes are on the crystal's structure and ground state.", "Without a U, r²SCAN can turn an insulating oxide or halide with moments into a metal.", "r²SCAN can give a metal moments that are too large, or that the real one lacks, and can choose the wrong order."], "caution": "The crystal's structure or ground state is in some doubt; see the notes after the results.", "structure": {"cell": {"a": 5.508, "b": 3.916, "c": 7.415, "beta": 92.96}, "sites": [["Ag", "2m", 0.4986, 0, 0.7496], ["Ca", "1b", 0, 0.5, 0], ["In", "1f", 0, 0.5, 0.5], ["F", "2m", 0.2227, 0, 0.5126], ["F", "2m", 0.2465, 0, 0.0111], ["F", "2n", 0.2255, 0.5, 0.7415], ["F", "2n", 0.2329, 0.5, 0.28]], "relaxed_in": "r²SCAN", "starting_structure": "a calculated one from the Alexandria database"}, "values": {"plasma_frequency_eV": 0.36, "rms_fermi_velocity_1e5_m_per_s": 0.6, "resistivity_times_mean_free_path_1e-16_ohm_m2": 256, "lowest_plasma_frequency_eV": 0.22, "highest_plasma_frequency_eV": 0.52, "resistivity_times_mean_free_path_along_best_axis_1e-16_ohm_m2": 135, "resistivity_times_mean_free_path_along_worst_axis_1e-16_ohm_m2": 528, "spin_polarisation_of_current_percent": -100}, "ground_state": {"method": "r²SCAN", "program": "dft", "energy_above_hull_meV_per_atom": 42, "magnetic_order": "ferromagnetic", "kind_of_order_is_decided_in_this_method": false}, "notes_on_the_results": {"notes": ["The plasma frequency is 0.52 eV at 3° from the normal to the ab plane, 0.24 at 3° from a and 0.22 along b, with a root mean square of 0.36.", "The resistivity times λ is 135 × 10⁻¹⁶ Ω m² at 4° from the normal to the ab plane, 410 at 4° from a and 528 along b, with a harmonic mean of 256.", "The mean plasma frequency is 0.00 eV for the majority spin and 0.36 eV for the minority spin, which add in squares. In these sums the two spins have 0.00 and 0.18 states per eV and atom. With one relaxation time, the current's spin polarisation is 100%, in favour of the minority spin.", "The remaining notes are on the crystal's structure and ground state.", "The crystal's relaxation began in space group P-1 with 12 atoms in the primitive cell, and ended within 0.03 Å of the higher symmetry of space group P2/m.", "The magnetic order is undecided, since the lowest states are too close to rank with confidence.", "The ground state's Fermi level lies about 0.2 eV below a gap of about 2.3 eV, with 1 hole between them for every 12 atoms."]}, "run_times": {"this_property": ["r²SCAN single point with band energies, 7 runs (12 atoms, 640 k-points, spin-polarised): from 42 s (bands at 631 k-points) to 63 s (bands at 320 k-points) on 16 vCPUs (AMD EPYC), summing to 6.2 min.", "BoltzTraP2, band interpolation and Boltzmann transport, 3 runs (12 atoms, 2 bands): from 3 s (211 irreducible k-points) to 13 s (1,684 irreducible k-points) on 4 vCPUs (AMD EPYC), summing to 20 s.", "Together these used 1.7 vCPU-hours."]}}